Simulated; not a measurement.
{"formula": "AuIBr3", "space_group": "P1", "property": "relaxed structure and formation energy", "method": {"name": "r²SCAN+rVV10", "program": "dft", "known_error": "On crystals of molecules or chains in our tests, it missed measured formation enthalpies by 0.07 eV per atom and volumes by 3% on average. Its competing phases and elements may have used any of our builds. Put on one zero, their energies agreed within 0.13 meV per atom in nine of ten, but about one magnetic run in fifty ended in another state."}, "notes": ["DFT took every step of the relaxation. No distortion of lower symmetry was looked for, except any that an order of spins or orbitals brings, so the crystal may be unstable against one.", "The values with spin–orbit coupling rest on a further run, with no atom moved. All the others leave it out.", "The hull is built from a list of measured and predicted phases of these elements, in the same method. Most of those were relaxed by a learned potential and then loosely by DFT, which in a few left the potential's cell as it was.", "In our tests the cohesive energies of 22 transition metals missed by 0.4 eV per atom on average, and a compound carries its elements' errors in proportion.", "The cohesive energy is relative to free atoms, and not to free molecules.", "A label such as Au1 counts that element's sites, in the structure's order.", "The formation energy is relative to fcc Au, solid I₂ and solid Br₂.", "Our list of phases has no other structure of this formula, so none was compared."], "caution": "Some of these results are doubtful; see the notes after them.", "structure": {"cell": {"a": 4.217, "b": 6.446, "c": 12.428, "alpha": 84.07, "beta": 76.75, "gamma": 84.56}, "sites": [["Au", "1a", 0, 0, 0], ["Au", "1a", 0.4016, 0.7042, 0.5089], ["I", "1a", -0.2325, 0.1948, 0.1771], ["I", "1a", 1.0894, 0.9567, 0.6599], ["Br", "1a", -0.2797, 0.2549, 0.8866], ["Br", "1a", 0.684, 0.5453, 0.339], ["Br", "1a", 0.1024, 0.0104, 0.4263], ["Br", "1a", 0.6567, 0.4463, 0.6246], ["Br", "1a", 1.2261, -0.2397, 0.8451], ["Br", "1a", 1.3004, 0.7288, 0.0973]], "relaxed_in": "r²SCAN+rVV10", "before_relaxation": {"source": "a calculated one from the Alexandria database", "space_group": "P1", "cell": {"a": 5.79, "b": 8.128, "c": 11.229, "alpha": 72.6, "beta": 75.27, "gamma": 79.73}, "sites": [["Au", "1a", 0, 0, 0], ["Au", "1a", 0.4595, 0.8064, 0.5128], ["I", "1a", 0.1959, 0.035, 0.1837], ["I", "1a", 0.6522, 0.8515, 0.6884], ["Br", "1a", 0.0738, 0.3056, 0.9724], ["Br", "1a", 0.2676, 0.7281, 0.3497], ["Br", "1a", 0.4329, 0.1186, 0.3991], ["Br", "1a", 0.4877, 0.4966, 0.6195], ["Br", "1a", 0.8253, 0.0669, 0.8062], ["Br", "1a", 0.9466, 0.6919, 0.0673]]}}, "values": {"formation_energy_eV_per_atom": -0.078, "energy_above_hull_meV_per_atom": 63, "cohesive_energy_eV_per_atom": 2.02, "band_gap_eV": 0.0, "states_at_fermi_level_per_eV_per_atom": 0.09, "unenhanced_sommerfeld_coefficient_mJ_per_K2_per_mol_of_atoms": 0.2, "density_g_per_cm3": 5.74, "volume_Å3_per_atom": 32.62, "magnetic_order": "none", "formation_energy_with_spin_orbit_eV_per_atom": -0.081, "band_gap_with_spin_orbit_eV": 0.0, "states_at_fermi_level_with_spin_orbit_per_eV_per_atom": 0.12, "dimensions_of_bonding": 0, "is_polar": true, "nearest_neighbours_Å": {"Au–Br": 2.42, "Au–I": 2.59}, "neighbours": {"Au1 and Au2": "3 Br at 2.42 to 2.55 Å and 1 I at 2.59 to 2.64 Å [AuBr₃I square, angles 68 to 100°]", "I1": "1 Au at 2.59 Å", "I2": "1 Au at 2.64 Å and 2 Br at 2.66 and 2.88 Å", "Br1, Br2, Br4 and Br6": "1 Au at 2.42 to 2.45 Å", "Br3 and Br5": "1 Au at 2.50 to 2.55 Å and 1 I at 2.66 to 2.88 Å (Au–Br–I 58 to 107°)"}, "lowest_mixture_of_other_formulas": [{"formula": "AuBr3", "space_group": "P2_1/c", "share_of_atoms": 0.667, "formation_energy_eV_per_atom": -0.172, "structure_is_from": "the Materials Project"}, {"formula": "I3Br", "space_group": "Pmmn", "share_of_atoms": 0.2, "formation_energy_eV_per_atom": -0.052, "structure_is_by_analogy": true}, {"formula": "Au2I3Br3", "space_group": "P1", "share_of_atoms": 0.133, "formation_energy_eV_per_atom": -0.122, "structure_is_from": "our own calculations"}], "energy_above_that_mixture_meV_per_atom": 63}, "notes_on_the_results": {"notes": ["The states at the Fermi level are averaged over about 0.1 eV. Its bands overlap so little that this average may be what gives it most of them, so they and the Sommerfeld coefficient are only rough.", "The crystal's relaxation moved far from the starting structure.", "The strongest bonds, judged by their lengths, form separate Au₂I₂Br₆ groups, and the shortest contact between those is I–Br at 3.12 Å.", "No lower state came from starting with parallel or opposed spins.", "Any gap is under 0.05 eV, as the valence and conduction bands touch or nearly do. They are at most 0.03 eV apart.", "With spin–orbit coupling it has no gap, as the valence and conduction bands overlap by at least 0.02 eV.", "Its bands, in r²SCAN+rVV10, touch or overlap only slightly, and that functional can close a real gap."]}, "run_times": {"relaxation_and_ground_state": ["The learned potential PET-MAD, first guess at the structure, which DFT may not use (10 atoms): 14 s on 4 vCPUs (AMD EPYC).", "r²SCAN+rVV10 single point, 13 runs: from 5 s (10 atoms, 64 k-points, light settings) to 24 s (20 atoms, 30 k-points, spin-polarised, light settings) on 16 vCPUs, summing to 3.4 min.", "r²SCAN+rVV10 single point, 3 runs (10 atoms, light settings): from 24 s (48 k-points) to 28 s (60 k-points) on 4 vCPUs (Intel Xeon), summing to 77 s.", "r²SCAN+rVV10 relaxation, 7 runs (10 atoms): from 11 s (4×4×4 k-mesh, 2 steps) to 57 s (288 k-points, 2 steps) on 16 vCPUs (Intel Xeon), summing to 4.3 min.", "r²SCAN+rVV10 single point with band energies, 3 runs (10 atoms, 160 k-points): from 11 s (bands at 29 k-points) to 32 s (bands at 325 k-points) on 16 vCPUs, summing to 65 s.", "r²SCAN+rVV10 single point with density of states (10 atoms, 56 k-points, 448-point k-mesh for the density of states): 57 s on 16 vCPUs (Intel Xeon).", "r²SCAN+rVV10+SOC single point with density of states (10 atoms, 56 k-points, 448-point k-mesh for the density of states): 2.4 min on 16 vCPUs (Intel Xeon).", "r²SCAN+rVV10+SOC single point with band energies (10 atoms, 56 k-points, bands at 14 k-points): 26 s on 16 vCPUs (Intel Xeon).", "Together these used 3.5 vCPU-hours."]}}